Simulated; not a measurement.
{"formula": "YAu", "space_group": "Pm-3m", "property": "surface energy and work function", "of": {"face": "(1 0 0)", "termination": "half a plane of Au, with Y at 1.79 Å beneath it as cut"}, "method": {"name": "r²SCAN on a slab", "program": "dft", "known_error": "In our r²SCAN tests, work functions were 0.2 eV too low on average and up to 0.7 (37 faces of 16 crystals), and five elements' mean surface energies within 21% of measurement; compounds' are untested."}, "notes": ["The surface stress is rough: in our test on one face of a metal, it went from 0.8 to 1.9 N/m with the mesh and the thickness.", "The cut leaves half of one plane on each side, and a face that ends in a whole plane can have very different values.", "The cut breaks 31.1 Y–Au (3.10 Å), 23.3 Au–Au (3.59 Å) and 7.8 Y–Y (3.59 Å) bonds per nm², for the two new faces together.", "The slab is bare and stoichiometric. A learned potential (PET-OMat) chose its cut and starting positions, from which r²SCAN relaxed it. A reconstruction may have been missed, and no other thickness was tried.", "The values leave out spin–orbit coupling.", "The remaining notes are on the crystal's structure and ground state.", "A real form can lie above another if it is made at high pressure or temperature. DFT can also misrank two forms, as r²SCAN puts rutile above anatase, and hcp Co above bcc."], "values": {"surface_energy_J_per_m2": 1.25, "work_function_eV": 4.1, "tensile_surface_stress_averaged_over_directions_N_per_m": 0.4, "outer_atoms_move_out_from_slab_middle_A": {"Au": -0.27}}, "structure": {"cell": {"a": 3.585}, "sites": [["Y", "1a", 0, 0, 0], ["Au", "1b", 0.5, 0.5, 0.5]], "relaxed_in": "r²SCAN", "starting_structure": "a measured one from the Crystallography Open Database", "slab": {"atoms": 16, "thickness_A": 14.3, "surface_cell": {"a": 5.07, "b": 5.07, "gamma": 90.0}}}, "ground_state": {"method": "r²SCAN", "program": "dft", "energy_above_hull_meV_per_atom": 41, "magnetic_order": "none"}, "notes_on_the_results": {"notes": ["Another cut of this face gives 1.4 J/m², as the mean of its two sides.", "The remaining notes are on the crystal's structure and ground state.", "The crystal lies 41 meV per atom above another structure of this formula, one from the Materials Project in space group Cmcm."]}, "run_times": {"this_property": ["The learned potential PET-OMat, first guess at the structure, which DFT may not use (2 atoms): 7 s on 4 vCPUs (AMD EPYC).", "The learned potential PET-OMat, screening and relaxations of candidate slabs, 3 runs (at most 112 atoms): from 21 s (1 face) to 34 s (7 faces) on 16 vCPUs (AMD EPYC), summing to 83 s.", "r²SCAN relaxation in a fixed cell, 3 runs (cell with vacuum): from 18 s (12 atoms, 88 k-points, 4 steps) to 24 s (16 atoms, 64 k-points, 5 steps) on 16 vCPUs, summing to 61 s.", "r²SCAN relaxation in a fixed cell (8 atoms, 121 k-points, cell with vacuum, 4 steps): 26 s on 4 vCPUs (Intel Xeon).", "r²SCAN relaxation in a fixed cell (32 atoms, 40 k-points, cell with vacuum, 5 steps): 5 s on one H100 GPU.", "r²SCAN single point, 7 runs: from 11 s (2 atoms, 4,864 k-points) to 96 s (4 atoms, 2,464 k-points) on 4 vCPUs (Intel Xeon), summing to 5.2 min.", "r²SCAN single point, 3 runs (cell with vacuum): from 14 s (16 atoms, 121 k-points) to 34 s (32 atoms, 77 k-points) on 16 vCPUs, summing to 66 s.", "Together these used 79 vCPU-minutes and 5 s of an H100.", "These runs were for 5 cuts of its faces together."]}}